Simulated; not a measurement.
{"formula": "BiMnVO5", "space_group": "P-1", "property": "refractive index and optical absorption", "method": {"name": "r²SCAN+U by independent particles, moved to HSE06's gap, without excitons, local fields, phonons or spin–orbit coupling", "program": "dft", "known_error": "We have no test on magnets, and in our tests on 54 other crystals with direct gaps over 1.2 eV, it missed the refractive index measured below the gap by 3% on average."}, "notes": ["In a magnet one shift for all transitions is crude, and those within an ion's own shell, which colour many such crystals, are missing. If p, d or f levels of Bi form a band edge, spin–orbit coupling mixes them, which can brighten a weak or forbidden transition, though not one that parity forbids, and can shrink the spread between polarisations.", "The onsets share the error of HSE06's gap. In our tests on 44 magnetic insulators of 3d metals, HSE06 missed the measured gap, mostly an edge of absorption, by 0.7 eV on average, and was usually too wide.", "The remaining notes are on the crystal's structure and ground state.", "In our tests on oxides, the gap in r²SCAN with a U missed measured ones by 0.5 eV on average, and was about as often too wide as too narrow.", "r²SCAN+U can choose the wrong magnetic order, or give one to a crystal that really has none."], "values": {"refractive_index_at_long_wavelengths": 2.18, "electronic_permittivity": 4.77, "refractive_index_at_589_nm": 2.28, "refractive_index_at_589_nm_by_polarisation": {"at 45° from c": 2.25, "at 44° from b": 2.28, "at 46° from a": 2.32}, "birefringence_at_long_wavelengths": 0.068, "birefringence_at_589_nm": 0.074, "abbe_number": 15, "onset_of_direct_absorption_at_1_per_μm_eV": 3.14, "onset_above_band_gap_eV": 0.06, "onset_of_direct_absorption_at_10_per_μm_eV": 3.51, "direct_absorption_at_589_nm_per_μm": 0, "efficiency_of_an_ideal_solar_cell_0.5_μm_thick_by_direct_absorption_percent": 3.0}, "structure": {"cell": {"a": 5.369, "b": 6.926, "c": 7.004, "alpha": 109.94, "beta": 107.82, "gamma": 96.52}, "sites": [["Bi", "2i", 0.0984, 0.2583, 0.0351], ["Mn", "2i", 0.3274, 0.8683, 0.7253], ["V", "2i", 0.3413, 0.3196, 0.6152], ["O", "2i", 0.0918, 0.2828, 0.3713], ["O", "2i", 0.2231, 0.1603, 0.7291], ["O", "2i", 0.2636, 0.9995, 0.0503], ["O", "2i", 0.3814, 0.7437, 0.4252], ["O", "2i", 0.4314, 0.5851, 0.7894]], "relaxed_in": "r²SCAN+U (U = 1.7 eV on Mn and 1 eV on V)", "starting_structure": "a calculated one from the Materials Project"}, "ground_state": {"method": "r²SCAN+U", "program": "dft", "energy_above_hull_meV_per_atom": 0, "magnetic_order": "antiferromagnetic"}, "notes_on_the_results": {"notes": ["Every transition is moved up by 0.95 eV, which makes the least direct gap 3.14 eV, as in HSE06. The band gap in HSE06 is 3.08 eV, and without phonons nothing is absorbed between the two.", "The transition across r²SCAN+U's least direct gap is weak: its Kane energy 2|p|²/m is 0.11 eV, as a mean over polarisations. The first transition at that point whose mean Kane energy is 1 eV or more lies 2.05 eV higher.", "Some polarisation reaches 1 per μm at 3.14 eV, and at 3.43 eV all of them do, a spread of 0.29 eV.", "Up to 10 eV, the mean ε₂, smoothed, has peaks of 2.3 at 3.8 eV and 6.2 at 7.6 eV.", "Sunlight (AM1.5G) offers 1.4 mA/cm² above the band gap of 3.08 eV, of which a film 500 nm thick on a mirror, with no reflection at its front, absorbs 1.2. With only the radiative loss of a perfect absorber with that gap, a film's efficiency would be 3.0%."]}, "run_times": {"this_property": ["HSE06 single point with band energies (32 atoms, 18 k-points, bands at 1 k-point, spin-polarised): 16 min on 16 vCPUs (AMD EPYC).", "r²SCAN+U single point with independent-particle optics, 2 runs (32 atoms, 105 k-points, spin-polarised): 2.2 min (1 k-point for the optics, 86 empty bands) and 22 min (137 empty bands) on 16 vCPUs (AMD EPYC).", "Together these used 11 vCPU-hours."]}}